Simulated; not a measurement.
{"formula": "Cs2ZnGe3S8", "space_group": "P2_1/c", "property": "relaxed structure and ground state", "method": {"name": "r²SCANh", "program": "dft", "in_general": "The crystal is relaxed with density functional theory in a plane-wave PAW code, using r²SCANh, a hybrid of r²SCAN with a tenth of exact exchange, with spin. DFT starts from a learned potential's guess (PET-MAD or PET-OMat) where that lies near the starting structure, and from the starting structure too where the guess goes far. A few collinear magnetic orders are tried wherever a moment survives, and the relaxation keeps the starting symmetry unless such an order lowers it. All this is at 0 K, for perfectly ordered crystals, without zero-point energy, spin–orbit coupling, a Hubbard U or long-range dispersion forces. Here r²SCAN relaxes each crystal first and searches its magnetic orders. r²SCANh then relaxes it again on a coarser k-mesh, and its energy is corrected to the usual mesh by the change that r²SCAN shows between the two. That leaves an error of about 2 meV per atom in an insulator, and up to 20 in a metal. Where both functionals give a crystal no moments and a gap of over 0.15 eV, and r²SCAN shows that the coarser mesh displaces its structure, that is corrected in the same way."}, "values": {"volume_Å3_per_atom": 28.77, "density_g_per_cm3": 3.32, "formation_energy_eV_per_atom": -0.881, "band_gap_eV": 3.27, "least_direct_gap_eV": 3.27, "magnetic_order": "none"}, "structure": {"cell": {"a": 7.308, "b": 17.049, "c": 15.64, "beta": 124.22}, "sites": [["Cs", "4e", 0.1725, 0.0616, 0.3945], ["Cs", "4e", 0.2294, 0.6515, 0.4495], ["Zn", "4e", 0.1972, 0.1451, 0.7354], ["Ge", "4e", 0.3142, 0.6463, 0.7728], ["Ge", "4e", 0.4718, 0.0223, 0.2027], ["Ge", "4e", 0.4795, 0.6855, 0.2103], ["S", "4e", 0.1914, 0.6449, 0.8716], ["S", "4e", 0.1696, 0.5438, 0.66], ["S", "4e", 0.1729, 0.7508, 0.1619], ["S", "4e", 0.3207, 0.0311, 0.8388], ["S", "4e", 0.3128, 0.2381, 0.3315], ["S", "4e", 0.3514, 0.1402, 0.1266], ["S", "4e", 0.3564, 0.5671, 0.1337], ["S", "4e", 0.3261, 0.1467, 0.629]], "relaxed_in": "r²SCANh", "starting_structure": "a calculated one from the Open Quantum Materials Database", "before_relaxation": {"space_group": "P2_1/c", "cell": {"a": 7.311, "b": 17.079, "c": 14.728, "beta": 116.02}, "sites": [["Cs", "4e", 0.1329, 0.0613, 0.3893], ["Cs", "4e", 0.2206, 0.6509, 0.4546], ["Zn", "4e", 0.2406, 0.1464, 0.743], ["Ge", "4e", 0.2767, 0.6491, 0.7772], ["Ge", "4e", 0.4628, 0.0204, 0.2021], ["Ge", "4e", 0.4766, 0.6847, 0.2061], ["S", "4e", 0.1095, 0.6475, 0.8701], ["S", "4e", 0.1696, 0.5441, 0.6673], ["S", "4e", 0.1764, 0.7418, 0.175], ["S", "4e", 0.3317, 0.0344, 0.8494], ["S", "4e", 0.3411, 0.2457, 0.3546], ["S", "4e", 0.3617, 0.1408, 0.1315], ["S", "4e", 0.3883, 0.5632, 0.1346], ["S", "4e", 0.3928, 0.149, 0.6312]]}}, "notes_on_the_results": {"notes": ["Relaxed Cs₂ZnGe₃S₈: space group P2_1/c, 56 atoms in the primitive cell, 28.77 Å³ per atom, 3.32 g/cm³", "Neighbours: Cs1 has 10 S at 3.49 to 4.23 Å and 1 Zn at 4.20 Å [1 more S at 4.95 Å]. Cs2 has 10 S at 3.64 to 4.20 Å [1 more S at 4.60 Å]. Zn has 4 S (1 at 2.33, 2 at 2.35 and 1 at 2.36 Å) [ZnS₄ tetrahedron]. Ge1, Ge2 and Ge3 have 4 S at 2.16 to 2.28 Å [GeS₄ tetrahedron, angles 95 to 117°]. S1 and S5 have 1 Ge at 2.16 to 2.18 Å, 1 Zn at 2.35 Å (Ge–S–Zn 103 to 108°) and 3 Cs (2 at 3.50 to 3.69 and 1 at 4.20 to 4.23 Å). S2 and S7 have 2 Ge at 2.22 to 2.28 Å (84 to 102° apart) and 3 Cs at 3.64 to 4.11 Å. S3 and S6 have 2 Ge at 2.22 to 2.27 Å (85 to 101° apart) and 2 Cs at 3.71 to 3.94 Å. S4 has 1 Ge at 2.16 Å, 1 Zn at 2.36 Å (Ge–S–Zn 102°) and 3 Cs (1 at 3.71, 1 at 3.74 and 1 at 3.80 Å). S8 has 1 Ge at 2.17 Å, 1 Zn at 2.33 Å (Ge–S–Zn 108°) and 1 Cs at 3.49 Å. The shortest Ge–Ge distance is 3.03 Å and Zn–Ge 3.51 Å.", "DFT ends in this structure both from the starting structure and from a learned potential's guess. Those two relaxations were in r²SCAN, from whose result r²SCANh went on.", "Formation energy: −0.881 eV per atom, from bcc Cs (space group Im-3m), hcp Zn (space group P6_3/mmc), Ge (space group Fd-3m) and orthorhombic S₈ (space group Fddd).", "Magnetism: no moments.", "r²SCAN had relaxed the crystal to 28.80 Å³ per atom.", "Band gap (r²SCANh): 3.27 eV, direct, at Γ. On this structure r²SCAN's gap is 2.59 eV, and direct."]}, "run_times": {"this_calculation": ["The learned potential PET-MAD, first guess at the structure, which DFT may not use (56 atoms): 15 s on 4 vCPUs (Intel Xeon).", "r²SCAN single point, 4 runs (56 atoms): from 29 s (36 k-points) to 4.5 min (8 k-points, spin-polarised) on 16 vCPUs, summing to 10 min.", "r²SCAN single point (56 atoms, 4 k-points): 2.0 min on 4 vCPUs (Intel Xeon).", "r²SCAN relaxation, 3 runs (56 atoms): from 14 s (6 k-points, 2 steps) to 55 s (8 k-points, 7 steps) on 16 vCPUs, summing to 1.8 min.", "r²SCANh relaxation (56 atoms, 4 k-points, 6 steps): 98 s on 32 vCPUs (AMD EPYC).", "r²SCAN single point with band energies, 2 runs (56 atoms, 8 k-points): 59 s (bands at 15 k-points) and 80 s (bands at 33 k-points) on 16 vCPUs (Intel Xeon).", "r²SCANh single point with band energies (56 atoms, 4 k-points, bands at 1 k-point): 64 s on 32 vCPUs (Intel Xeon).", "Together these used 5.4 vCPU-hours."]}}